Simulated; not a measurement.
{"formula": "Mn3PaO6", "space_group": "P1", "property": "relaxed structure and formation energy", "method": {"name": "r²SCAN+U (U = 1.7 eV on Mn)", "program": "dft", "known_error": "On oxides and halides with a U in our tests, it missed measured formation enthalpies by 0.03 eV per atom and volumes by 1% on average."}, "notes": ["A learned potential took the relaxation's first steps, and DFT finished it. No distortion of lower symmetry was looked for, except any that an order of spins or orbitals brings, so the crystal may be unstable against one.", "The values with spin–orbit coupling rest on a further run, with no atom moved and the spins started along c. All the others leave it out. With Pa to Cm we haven't tested the coupling's effect on the formation energy against measurement, and it can differ much between functionals and between programs.", "The hull is built from a list of measured and predicted phases of these elements, in the same method. Most of those were relaxed by a learned potential and then loosely by DFT, which in a few left the potential's cell as it was.", "The energies of the metals with a U, and of O₂, F₂ and Cl₂, each have a shift that is fitted to measured formation enthalpies.", "A label such as Mn1 counts that element's sites, in the structure's order.", "The formation energy is relative to Mn's fitted energy, tetragonal Pa and O₂'s fitted energy.", "Few compounds of Pa have been made, so a missing competing phase is likelier than usual.", "Protactinium has no stable isotope, so this crystal is radioactive.", "Its gap is called direct or indirect in the zone of the magnetic cell, which is twice as large as the crystal's primitive cell and folds its bands.", "In our tests on oxides of divalent Mn or Ni, the gap in r²SCAN with a U was mostly too narrow, by up to 1.8 eV.", "r²SCAN+U can choose the wrong magnetic order, or give one to a crystal that really has none.", "With a U, an order of the d orbitals can distort a crystal far more than it really does."], "caution": "Some of these results are doubtful; see the notes after them.", "structure": {"cell": {"a": 5.359, "b": 5.46, "c": 5.684, "alpha": 61.67, "beta": 89.15, "gamma": 61.54}, "sites": [["Mn", "1a", 0, 0, 0], ["Mn", "1a", 0.211, 0.5667, 0.631], ["Mn", "1a", 0.4804, 0.0182, 0.4623], ["Pa", "1a", 0.6997, 0.5906, 0.1043], ["O", "1a", 0.1046, 0.1003, 0.2606], ["O", "1a", 0.2781, 0.0831, 0.8042], ["O", "1a", 0.405, 0.4776, 0.3124], ["O", "1a", 0.6069, 0.5055, 0.7917], ["O", "1a", 0.801, 0.8267, 0.2762], ["O", "1a", 0.9073, 0.8194, 0.8115]], "relaxed_in": "r²SCAN+U (U = 1.7 eV on Mn)", "before_relaxation": {"source": "a calculated one from the Alexandria database", "space_group": "R3", "cell": {"a": 5.491, "c": 14.645}, "sites": [["Mn", "3a", 0, 0, 0], ["Mn", "3a", 0, 0, 0.2092], ["Mn", "3a", 0, 0, 0.4968], ["Pa", "3a", 0, 0, 0.7053], ["O", "9b", 0.017, 0.7121, 0.6015], ["O", "9b", 0.0182, 0.3089, 0.0983]]}}, "values": {"formation_energy_eV_per_atom": -2.635, "energy_above_hull_meV_per_atom": 86, "band_gap_eV": 1.34, "gap_is_direct": false, "least_direct_gap_eV": 1.4, "density_g_per_cm3": 6.6, "volume_Å3_per_atom": 12.38, "magnetic_order": "antiferromagnetic", "kind_of_order_is_decided_in_this_method": true, "net_moment_μB_per_formula_unit": 0.0, "formation_energy_with_spin_orbit_eV_per_atom": -2.646, "band_gap_with_spin_orbit_eV": 1.31, "dimensions_of_bonding": 3, "is_polar": true, "nearest_neighbours_Å": {"Mn–O": 1.94, "Pa–O": 2.11}, "neighbours": {"Mn1": "6 O at 1.94 to 2.33 Å [MnO₆ octahedron, uneven bonds, angles 81 to 102°]", "Mn2": "6 O at 2.13 to 2.42 Å [MnO₆ octahedron, uneven bonds, angles 68 to 110°]", "Mn3": "6 O at 2.05 to 2.46 Å [MnO₆ octahedron, uneven bonds, angles 76 to 105°]", "Pa": "6 O at 2.11 to 2.28 Å [PaO₆ octahedron, angles 76 to 107°]", "O1": "3 Mn (1 at 1.97, 1 at 2.07 and 1 at 2.42 Å) and 1 Pa at 2.22 Å", "O2 and O5": "3 Mn at 1.94 to 2.31 Å and 1 Pa at 2.19 to 2.28 Å", "O3 and O4": "3 Mn at 2.05 to 2.33 Å and 1 Pa at 2.11 to 2.16 Å", "O6": "3 Mn (1 at 1.96, 1 at 2.18 and 1 at 2.46 Å) and 1 Pa at 2.21 Å"}, "shortest_distances_of_other_pairs_Å": {"Mn–Mn": 3.04, "Mn–Pa": 3.09}, "lowest_mixture_of_other_formulas": [{"formula": "MnPa2O6", "space_group": "C2/c", "share_of_atoms": 0.45, "formation_energy_eV_per_atom": -3.568, "structure_is_from": "our own calculations"}, {"formula": "Mn3O4", "space_group": "I4_1/amd", "share_of_atoms": 0.35, "formation_energy_eV_per_atom": -2.061}, {"formula": "MnO", "space_group": "Fm-3m", "share_of_atoms": 0.2, "formation_energy_eV_per_atom": -1.97, "structure_is_from": "the Materials Project"}], "energy_above_that_mixture_meV_per_atom": 86}, "notes_on_the_results": {"notes": ["The crystal's relaxation began in space group R3 with 10 atoms in the primitive cell, and didn't keep that symmetry.", "Through its 6 O, Mn1 shares a face with 1 Mn, edges with 3 Pa, and corners with 9 Mn (Mn–O–Mn 116 to 138°). Through its 6 O, Mn2 shares a face with 1 Mn, edges with 3 Mn, and corners with 3 Mn (Mn–O–Mn 116 to 124°) and 6 Pa. Through its 6 O, Mn3 shares a face with 1 Pa, edges with 3 Mn, and corners with 6 Mn (Mn–O–Mn 132 to 138°) and 3 Pa. Through its 6 O, Pa shares a face with 1 Mn, edges with 3 Mn, and corners with 9 Mn.", "No other structure of this formula was found to lie lower.", "Against the structure on which the magnetic orders were first compared, the lowest one's relaxation strains the crystal by up to 3.7% and shifts atoms by up to 0.16 Å.", "Occupations of the d shells' natural orbitals, out of 1 for each spin, with U = 1.7 eV on Mn: Mn1, majority 0.99 × 3, 0.98, 0.52 and minority 0.23, 0.14, 0.08, 0.07, 0.06; Mn2, majority 1.00, 0.99 × 3, 0.98 and minority 0.09, 0.08, 0.03 × 3; Mn3, majority 0.99 × 3, 0.97 × 2 and minority 0.10, 0.09, 0.04, 0.03 × 2.", "The electrons with a U may settle in several states, and this is the lowest that a search found in this cell. The orbitals with a U have less symmetry than the starting structure, and the atoms were free to follow."]}, "run_times": {"relaxation_and_ground_state": ["The learned potential PET-OMat, first guess at the structure, which DFT may not use (10 atoms): 12 s on 4 vCPUs (Intel Xeon).", "r²SCAN+U single point, 22 runs (spin-polarised): from 20 s (10 atoms, 98 k-points) to 83 s (10 atoms, 120 k-points, light settings) on 4 vCPUs, summing to 17 min.", "r²SCAN+U single point, 57 runs (spin-polarised): from 8 s (20 atoms, 81 k-points, light settings) to 2.2 min (20 atoms, 160 k-points) on 16 vCPUs, summing to 28 min.", "r²SCAN+U single point (20 atoms, 168 k-points, spin-polarised): 15 s on one H100 GPU.", "r²SCAN+U search for the lowest filling of the orbitals, 3 runs (spin-polarised, light settings): from 26 s (20 atoms, 12 k-points) to 69 s (10 atoms, 3×3×3 k-mesh) on 4 vCPUs, summing to 2.6 min.", "r²SCAN+U relaxation, 11 runs (spin-polarised): from 77 s (10 atoms, 7×7×7 k-mesh, 7 steps) to 19 min (20 atoms, 168 k-points, 18 steps) on 16 vCPUs (AMD EPYC), summing to 81 min.", "r²SCAN+U single point with band energies, 3 runs (20 atoms, spin-polarised): from 26 s (24 k-points, bands at 14 k-points) to 2.1 min (168 k-points, bands at 146 k-points) on 16 vCPUs, summing to 4.2 min.", "r²SCAN+U+SOC single point with band energies (20 atoms, 24 k-points, bands at 14 k-points): 1.7 min on 16 vCPUs (AMD EPYC).", "Together these used 32 vCPU-hours and 15 s of an H100."]}}